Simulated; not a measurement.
{"material": "amorphous SiO₂/largely crystalline HfO₂ with an oxide layer of 75% W and 25% Y", "family": "dipole layers between amorphous silica and largely crystalline hafnia", "design": {"dopant": "Y", "codopant": "W", "share": 75}, "added_cations_1e14_per_cm2": {"W": 5.44, "Y": 1.81}, "method": "Learned potentials made this structure. NEP89 quenched the two films, and PET-MAD relaxed them, and then, with every mass set to 25 u, melted the middle of the stack at 5000 K, held it at 3200 K for 4.5 ps, cooled it to 1400 K in 9 ps and then to 100 K, and relaxed it. r²SCAN at 500 eV (PAW, Γ point, dipole correction) then relaxed it for up to 12 steps, towards 0.12 eV/Å. Atoms tagged 0 stayed where the potentials put them, and those tagged 2 moved as one body. The undoped stacks' and crystalline oxides' values were calculated beforehand in the DFT code, with the same PAW files. A threshold shift is the vacuum step of a blank, which is the same stack with a layer of HfO₂, less this stack's.", "check_against_measurements": "This method missed its check: for six elements, differences between mean shifts were 0.32 V off, where 0.25 was allowed and predicting no change gives 0.44. That supports a large change's direction, and not its size. The other quantities are unchecked. No measured shift was compared for W. Measured with Y alone, in other stacks: −0.14 V for 0.1 nm of its oxide, and −0.22 V for 0.7 nm (Zheng et al., IEEE Transactions on Electron Devices, 2022).", "limits": "There is no silicon channel, gate metal or fixed charge, and the layer was put at the interface by hand. The potentials have no explicit long-range electrostatics. PET-MAD's energies favour large dipoles more than r²SCAN's do, so it probably exaggerates differences between layers. The slab's free faces can set its gap. The melt's height is fixed by an assumed volume for each oxide, which the added thickness mostly repeats.", "note": "This is one small glass. Its step scatters from glass to glass by 0.6 to 1.2 V, depending on the layer, so only the mean of many is a prediction. A state's shares are as the DFT code divides it among the atoms, and another division would give other shares.", "zero_of_the_shifts": "The blank only adds HfO₂ to HfO₂, which should shift nothing, yet its vacuum step lies 0.26 ± 0.05 V from that of the stack with no layer, for an unknown cause. So the zero of these shifts is unsure by about that much, and those from the blank were mostly more negative than the measured ones. This layer's mean shift is negative from the blank and positive from the stack with no layer, so the calculation doesn't show which way it moves a threshold.", "threshold_shift_of_all_cells_V": {"mean": -0.235, "standard_error": 0.076, "cells": 127, "mean_from_the_stack_with_no_layer": 0.027}, "r2SCAN": {"vacuum_step_hafnia_less_silica_eV": -1.3, "slab_gap_eV": 3.702, "highest_filled_state_shares": {"O": 0.95, "Si": 0.0, "Hf": 0.05, "Y": 0.0, "W": 0.0}, "lowest_empty_state_shares": {"O": 0.37, "Si": 0.01, "Hf": 0.05, "Y": 0.01, "W": 0.56}, "threshold_shift_V": 0.024, "largest_force_left_eV_per_angstrom": 0.303, "dopants": {"W": {"effective_coordination_number": 4.34, "oxygen_bond_angstrom": 1.818, "share_of_its_oxygens_on_Si": 0.12, "share_of_its_oxygens_on_Hf": 0.44}, "Y": {"effective_coordination_number": 5.14, "oxygen_bond_angstrom": 2.237, "share_of_its_oxygens_on_Si": 0.36, "share_of_its_oxygens_on_Hf": 0.18}}, "Si_O_Si_bridges": 45, "oxygens_on_one_Si": 6, "O_O_bonds": 0}, "structure_from_the_learned_potentials": {"cell_angstrom": [10.5, 10.5, 31.0], "elements": "O O O O O O Si O Si Si Si O O O O O Si Si Si O O O O O O Si Si Si O O O Si O O O O Si O O O O Si O O O O Si Si O O Si Si O O Si O O O O O Si Si Si Si O O O Si O O O Si O O Hf O O Hf Hf Hf O O O Hf O O O O Hf O O O Hf O O Hf O O O O Hf O Hf O O Hf O O O O O O Hf Hf Hf O Hf Hf O O O Hf Hf O Hf O O O Hf O Hf O O O O O O O O Hf Hf O O Hf O O O O O Y O W O O O O O O O O W W W O W O O O Y O O W O", "tags": "01000110010010111010110110011101111010000110111101110000110000011010101022221112112112212212212122211122122221112211111112221112121121212122221111111111111111111111111111111", "positions_angstrom": [[2.609, 7.785, 8.521], [7.102, 5.106, 11.77], [5.663, 5.964, 8.738], [4.306, 8.141, 6.572], [8.296, 1.01, 6.409], [8.976, 6.944, 12.404], [9.674, 1.04, 10.014], [8.242, 5.737, 7.732], [5.286, 4.387, 8.671], [1.568, 3.948, 13.534], [10.488, 8.053, 6.686], [6.395, 3.799, 7.662], [2.867, 5.874, 11.692], [2.153, 3.563, 5.952], [5.149, 3.951, 10.21], [3.246, 0.22, 10.786], [1.561, 5.183, 11.052], [8.825, 5.439, 6.246], [1.248, 7.716, 9.378], [3.838, 4.085, 8.009], [5.65, 0.55, 10.736], [4.644, 8.506, 10.984], [0.274, 1.742, 6.242], [7.24, 2.721, 10.498], [6.429, 7.574, 12.516], [6.728, 1.001, 6.739], [0.624, 3.317, 6.486], [4.592, 9.9, 10.208], [7.665, 6.988, 10.068], [0.268, 0.47, 11.083], [6.477, 1.127, 8.367], [6.886, 1.254, 9.939], [0.673, 4.616, 12.295], [8.224, 0.442, 10.349], [5.688, 3.02, 12.636], [6.797, 8.0, 7.756], [0.975, 2.904, 9.377], [1.538, 8.068, 6.168], [9.853, 0.628, 8.437], [2.889, 5.972, 6.497], [6.051, 10.086, 6.315], [4.969, 8.361, 12.605], [1.729, 1.437, 9.238], [4.785, 4.361, 5.592], [9.821, 6.61, 14.925], [1.943, 3.893, 10.177], [2.565, 6.527, 13.164], [1.674, 0.168, 10.324], [9.567, 6.902, 5.948], [10.011, 2.632, 10.054], [10.055, 7.457, 13.51], [7.52, 6.681, 11.677], [9.976, 4.324, 5.917], [4.895, 9.647, 8.637], [7.15, 6.618, 8.55], [6.222, 2.207, 5.755], [3.878, 7.414, 13.371], [0.883, 6.373, 10.187], [7.487, 4.775, 5.483], [0.604, 3.731, 8.041], [3.409, 4.463, 6.475], [5.507, 8.925, 7.318], [6.265, 3.812, 6.041], [6.297, 3.747, 11.378], [4.803, 9.826, 13.234], [0.049, 7.833, 8.338], [0.424, 3.405, 14.577], [2.859, 7.511, 6.937], [2.531, 0.043, 16.89], [9.984, 9.557, 6.337], [1.43, 9.078, 10.191], [9.77, 0.587, 6.83], [8.893, 3.539, 23.503], [1.9, 8.79, 23.51], [7.143, 10.204, 23.988], [3.643, 1.144, 25.517], [0.079, 7.514, 21.602], [1.76, 9.164, 18.207], [1.927, 3.939, 21.191], [5.395, 2.291, 25.091], [0.709, 5.518, 17.103], [1.714, 3.555, 19.253], [3.648, 8.835, 25.468], [0.164, 2.466, 19.022], [6.137, 6.777, 18.238], [1.896, 6.068, 23.7], [7.146, 6.395, 25.512], [1.788, 6.016, 20.453], [7.144, 4.954, 23.987], [1.895, 3.54, 23.505], [6.11, 9.253, 19.598], [5.398, 3.537, 23.504], [3.644, 10.203, 23.991], [4.176, 7.468, 21.4], [8.894, 8.788, 23.506], [7.165, 0.575, 19.856], [0.146, 6.394, 25.514], [5.393, 0.816, 23.702], [7.145, 1.145, 25.513], [1.15, 0.631, 19.147], [9.116, 8.896, 21.354], [2.06, 9.08, 20.234], [8.894, 2.292, 25.088], [3.646, 3.586, 25.462], [8.953, 8.958, 16.664], [1.897, 7.539, 25.092], [1.895, 0.818, 23.702], [0.144, 1.146, 25.515], [3.647, 6.393, 25.513], [3.181, 2.241, 21.251], [9.695, 1.074, 14.257], [3.689, 4.699, 21.921], [0.145, 10.205, 23.991], [3.645, 4.954, 23.986], [5.214, 9.08, 21.386], [7.246, 9.804, 21.84], [5.102, 3.243, 21.437], [10.269, 6.2, 20.044], [7.083, 4.183, 21.703], [2.241, 10.447, 14.007], [10.394, 2.658, 17.047], [5.396, 7.54, 25.088], [1.895, 2.291, 25.09], [0.144, 8.836, 25.466], [7.735, 8.187, 18.422], [3.62, 10.178, 21.889], [5.925, 1.486, 21.054], [8.895, 0.815, 23.7], [2.206, 7.624, 21.56], [5.393, 8.788, 23.503], [1.823, 0.632, 21.087], [8.452, 7.259, 20.2], [5.396, 6.066, 23.698], [0.013, 4.796, 21.887], [7.142, 8.837, 25.463], [0.5, 2.313, 21.204], [7.145, 3.588, 25.464], [8.673, 1.933, 20.055], [0.142, 3.587, 25.461], [0.145, 4.955, 23.987], [8.896, 7.54, 25.091], [8.896, 6.067, 23.7], [0.137, 10.192, 21.884], [8.923, 3.463, 21.364], [8.517, 1.11, 16.332], [4.948, 3.764, 19.445], [6.212, 1.354, 18.205], [8.259, 3.701, 15.237], [3.492, 8.073, 18.082], [4.227, 1.504, 12.816], [7.196, 9.912, 14.577], [3.394, 10.337, 15.288], [5.317, 3.744, 16.512], [5.302, 6.453, 15.832], [1.16, 8.244, 16.392], [8.703, 9.723, 19.5], [9.59, 4.326, 19.637], [2.329, 5.275, 14.187], [0.202, 7.699, 18.61], [7.415, 3.967, 18.062], [5.016, 7.735, 17.062], [10.407, 6.961, 16.703], [8.758, 10.081, 15.187], [8.628, 6.555, 17.394], [5.88, 3.126, 18.049], [2.54, 2.802, 13.054], [4.117, 8.697, 15.647], [9.713, 8.974, 13.979], [7.099, 5.301, 16.275], [6.32, 8.967, 17.03], [4.429, 1.25, 15.081], [9.557, 2.51, 15.451], [1.131, 7.357, 13.109]]}, "structure_after_r2SCAN": {"cell_angstrom": [10.5, 10.5, 31.0], "elements": "O O O O O O Si O Si Si Si O O O O O Si Si Si O O O O O O Si Si Si O O O Si O O O O Si O O O O Si O O O O Si Si O O Si Si O O Si O O O O O Si Si Si Si O O O Si O O O Si O O Hf O O Hf Hf Hf O O O Hf O O O O Hf O O O Hf O O Hf O O O O Hf O Hf O O Hf O O O O O O Hf Hf Hf O Hf Hf O O O Hf Hf O Hf O O O Hf O Hf O O O O O O O O Hf Hf O O Hf O O O O O Y O W O O O O O O O O W W W O W O O O Y O O W O", "tags": "01000110010010111010110110011101111010000110111101110000110000011010101022221112112112212212212122211122122221112211111112221112121121212122221111111111111111111111111111111", "positions_angstrom": [[2.609, 7.785, 8.521], [7.2, 5.083, 11.702], [5.663, 5.964, 8.738], [4.306, 8.141, 6.572], [8.296, 1.01, 6.409], [9.17, 6.785, 12.347], [9.704, 1.028, 10.02], [8.242, 5.737, 7.732], [5.286, 4.387, 8.671], [1.81, 3.808, 13.42], [10.488, 8.053, 6.686], [6.395, 3.799, 7.662], [3.024, 5.813, 11.556], [2.153, 3.563, 5.952], [5.194, 3.932, 10.21], [3.28, 0.149, 10.808], [1.668, 5.148, 10.989], [8.825, 5.439, 6.246], [1.249, 7.703, 9.378], [3.838, 4.085, 8.009], [5.679, 0.566, 10.736], [4.802, 8.512, 11.001], [0.274, 1.742, 6.242], [7.305, 2.725, 10.427], [6.65, 7.568, 12.484], [6.728, 1.001, 6.739], [0.624, 3.317, 6.486], [4.64, 9.889, 10.212], [7.742, 6.983, 10.038], [0.309, 0.47, 11.089], [6.477, 1.127, 8.367], [6.926, 1.251, 9.922], [0.855, 4.531, 12.266], [8.251, 0.432, 10.361], [5.849, 2.991, 12.618], [6.797, 8.0, 7.756], [1.011, 2.876, 9.356], [1.538, 8.068, 6.168], [9.853, 0.628, 8.437], [2.889, 5.972, 6.497], [6.051, 10.086, 6.315], [5.178, 8.278, 12.593], [1.764, 1.398, 9.226], [4.785, 4.361, 5.592], [10.15, 6.254, 14.826], [2.016, 3.865, 10.101], [2.785, 6.403, 13.063], [1.708, 0.145, 10.33], [9.567, 6.902, 5.948], [10.062, 2.616, 10.062], [10.272, 7.21, 13.481], [7.692, 6.63, 11.64], [9.976, 4.324, 5.917], [4.895, 9.647, 8.637], [7.15, 6.618, 8.55], [6.222, 2.207, 5.755], [4.087, 7.296, 13.302], [0.933, 6.344, 10.181], [7.487, 4.775, 5.483], [0.604, 3.731, 8.041], [3.409, 4.463, 6.475], [5.507, 8.925, 7.318], [6.265, 3.812, 6.041], [6.383, 3.736, 11.336], [5.019, 9.712, 13.321], [0.049, 7.833, 8.338], [0.786, 3.163, 14.518], [2.859, 7.511, 6.937], [3.094, -0.563, 16.911], [9.984, 9.557, 6.337], [1.428, 9.061, 10.198], [9.77, 0.587, 6.83], [9.456, 2.708, 23.566], [2.463, 7.959, 23.573], [7.706, 9.373, 24.052], [4.206, 0.313, 25.58], [0.646, 6.77, 21.609], [2.286, 8.519, 18.174], [2.482, 3.182, 21.241], [5.958, 1.46, 25.154], [1.272, 4.974, 16.694], [2.279, 2.807, 19.306], [4.211, 8.004, 25.532], [0.714, 1.762, 19.008], [6.643, 6.159, 18.067], [2.459, 5.237, 23.764], [7.709, 5.564, 25.576], [2.361, 5.274, 20.507], [7.707, 4.123, 24.05], [2.458, 2.709, 23.569], [6.66, 8.525, 19.672], [5.961, 2.706, 23.567], [4.207, 9.372, 24.055], [4.738, 6.727, 21.434], [9.457, 7.957, 23.57], [7.694, -0.126, 19.841], [0.709, 5.563, 25.578], [5.956, -0.014, 23.766], [7.708, 0.314, 25.576], [1.672, -0.086, 19.152], [9.657, 8.143, 21.396], [2.616, 8.345, 20.2], [9.457, 1.46, 25.151], [4.209, 2.755, 25.526], [9.388, 8.398, 16.735], [2.46, 6.708, 25.156], [2.458, -0.013, 23.765], [0.707, 0.315, 25.578], [4.21, 5.562, 25.576], [3.724, 1.45, 21.282], [10.088, 0.703, 14.388], [4.256, 3.891, 21.989], [0.708, 9.374, 24.054], [4.208, 4.123, 24.05], [5.779, 8.34, 21.453], [7.809, 9.013, 21.922], [5.658, 2.442, 21.513], [10.86, 5.491, 20.039], [7.644, 3.378, 21.774], [2.449, 9.904, 14.171], [11.204, 2.201, 17.033], [5.959, 6.709, 25.152], [2.458, 1.46, 25.154], [0.707, 8.005, 25.529], [8.246, 7.491, 18.457], [4.126, 9.359, 21.95], [6.438, 0.662, 21.095], [9.458, -0.016, 23.764], [2.774, 6.922, 21.572], [5.956, 7.957, 23.567], [2.355, -0.123, 21.103], [9.025, 6.53, 20.2], [5.959, 5.235, 23.761], [0.582, 4.02, 21.946], [7.705, 8.006, 25.526], [1.039, 1.552, 21.218], [7.708, 2.757, 25.528], [9.205, 1.218, 20.068], [0.705, 2.756, 25.525], [0.708, 4.124, 24.051], [9.458, 6.709, 25.155], [9.459, 5.236, 23.764], [0.705, 9.408, 21.935], [9.506, 2.708, 21.403], [9.295, 0.639, 16.653], [5.457, 3.048, 19.56], [6.782, 0.726, 18.215], [8.75, 3.158, 15.517], [4.012, 7.454, 17.927], [4.451, 1.446, 12.823], [7.532, 9.765, 14.973], [3.806, 9.975, 15.222], [5.791, 3.191, 16.638], [5.901, 6.061, 15.627], [1.563, 7.772, 16.353], [9.232, 9.006, 19.557], [10.176, 3.603, 19.672], [2.627, 5.106, 14.045], [0.81, 6.923, 18.561], [7.888, 3.394, 18.22], [5.548, 7.292, 16.9], [10.876, 6.408, 16.592], [9.163, 9.704, 15.43], [9.19, 5.918, 17.391], [6.395, 2.501, 18.138], [2.723, 2.657, 12.837], [4.798, 8.419, 15.6], [9.915, 8.687, 14.021], [7.476, 4.77, 16.405], [6.864, 8.472, 17.166], [4.477, 1.108, 15.041], [10.175, 2.112, 15.549], [1.342, 7.2, 13.036]]}, "run_times": ["melt and quench of 2 cells with the learned potential PET-MAD, 64 runs (173 atoms): 2,105 to 6,368 s each on 4 vCPUs (AMD EPYC, Intel Xeon).", "r²SCAN relaxation, 128 runs (173 atoms): 142 to 796 s each on 16 vCPUs (AMD EPYC, Intel Xeon).", "HSE06 single point, 4 runs (173 atoms): 520 to 941 s each on 16 vCPUs (AMD EPYC, Intel Xeon)."]}